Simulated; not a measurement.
{"formula": "Hf2Co2Sn", "space_group": "Cmmm", "property": "magnetic moments under pressure", "method": {"name": "r²SCAN, from cells of slightly less and more volume with the shape and atoms relaxed, at 0 K", "program": "dft", "known_error": "In our tests of r²SCAN on three strongly magnetic metals, the net moment's fall with pressure was within 12% of the measured one in two of them, but three times too small in YFe₂, and in 29 crystals whose d ln m/d ln V was 1 or more, another meta-GGA found no magnetic order in half, and typically differed by a factor of two in the rest."}, "notes": ["The values leave out spin–orbit coupling.", "The remaining notes are on the crystal's structure and ground state.", "r²SCAN puts the magnetic metals Cr, Fe and Co too low in energy beside many of their compounds, so one that has been made can seem unstable, most of all where that element is among its competing phases.", "r²SCAN can give a metal moments that are too large, or that the real one lacks, and can choose the wrong order."], "values": {"log_moment_slope_with_log_volume": 2.86, "hydrostatic_bulk_modulus_GPa": 117}, "structure": {"cell": {"a": 4.063, "b": 13.343, "c": 3.202}, "sites": [["Hf", "4i", 0, 0.1499, 0], ["Co", "4j", 0, 0.3096, 0.5], ["Sn", "2c", 0.5, 0, 0.5]], "relaxed_in": "r²SCAN", "starting_structure": "a calculated one from the Alexandria database"}, "ground_state": {"method": "r²SCAN", "program": "dft", "energy_above_hull_meV_per_atom": 65, "magnetic_order": "antiferromagnetic"}, "notes_on_the_results": {"notes": ["With 2% less and more volume (steps of 0.02 in ln V), and the shape and atoms relaxed, in the same magnetic order, the pressure changes by +2.43 and −2.24 GPa, which is a bulk modulus of 117 GPa. Each 1% of volume changes a by 0.40%, b by 0.29% and c by 0.31%.", "The integral of the spin density's size, which is 0.50 μB per atom, changes by −5.95% when squeezed and by +5.47% when stretched, so d ln m/d ln V is 2.86.", "The remaining notes are on the crystal's structure and ground state.", "Another structure of this formula, one built by analogy in space group P4/mbm, lies 31 meV per atom below the crystal."]}, "run_times": {"this_property": ["r²SCAN relaxation in a fixed cell, 8 runs (10 atoms, 540 k-points, spin-polarised): from 22 s (1 step) to 53 s (4 steps) on 16 vCPUs (AMD EPYC), summing to 4.4 min."]}}